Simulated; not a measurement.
{"formula": "Na2CaZnAs2", "space_group": "Pmc2_1", "property": "effective masses", "method": {"name": "r²SCAN without spin–orbit coupling or phonons, as the bare bands' conductivity masses, averaged over each edge's carriers at 300 K", "program": "The DFT code and BoltzTraP2 26.3.1", "known_error": "In our tests against HSE06 with spin–orbit coupling, r²SCAN's mean masses were 8% off for the electrons of 12 semiconductors and 13% off for the holes of nine, which were mostly too light."}, "notes": ["A carrier's mass is the harmonic mean over directions.", "The distance to the next band is the least at one k-point, among the states within 0.1 eV of the edge."], "structure": {"cell": {"a": 4.299, "b": 8.375, "c": 7.299}, "sites": [["Na", "2a", 0, 0.1624, 0], ["Na", "2b", 0.5, 0.0844, 0.3259], ["Ca", "2a", 0, 0.4469, 0.3575], ["Zn", "2b", 0.5, 0.3176, 0.7004], ["As", "2a", 0, 0.1727, 0.6104], ["As", "2b", 0.5, 0.3846, 0.0696]], "relaxed_in": "r²SCAN", "starting_structure": "a calculated one from the Alexandria database"}, "values": {"electron_mass_mₑ": 0.11, "electron_masses_by_direction_mₑ": {"along a": 0.098, "along c": 0.11, "along b": 0.14}, "electron_density_of_states_mass_mₑ": 0.11, "effective_density_of_conduction_states_at_300_K_per_cm3": 8.9e+17, "conduction_bottom_at": "Γ", "distance_to_the_next_conduction_band_eV": 0.82, "hole_mass_mₑ": 0.53, "hole_masses_by_direction_mₑ": {"along a": 0.22, "along c": 1.0, "along b": 17}, "hole_density_of_states_mass_mₑ": 1.7, "effective_density_of_valence_states_at_300_K_per_cm3": 5.7e+19, "valence_top_at": "Γ", "distance_to_the_next_valence_band_eV": 0.03}, "ground_state": {"method": "r²SCAN", "program": "dft", "energy_above_hull_meV_per_atom": 0, "magnetic_order": "none"}, "notes_on_the_results": {"notes": ["The remaining notes are on the crystal's structure and ground state.", "At its size, the gap in r²SCAN is typically 20 to 40% too narrow, by our tests, and can be under half the real one."]}, "run_times": {"this_property": ["r²SCAN single point with band energies, 2 runs (12 atoms, 90 k-points): 21 s (bands at 1 k-point) and 36 s (bands at 46 k-points) on 4 vCPUs (Intel Xeon).", "r²SCAN single point with band energies, 5 runs (12 atoms, 90 k-points): from 14 s (bands at 251 k-points) to 35 s (bands at 101 k-points) on 16 vCPUs, summing to 99 s.", "BoltzTraP2, band interpolation and Boltzmann transport (12 atoms, 4 bands, 612 irreducible k-points): 14 s on 4 vCPUs (Intel Xeon).", "Together these used 31 vCPU-minutes."]}}